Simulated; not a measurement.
{"formula": "AgIrTe2", "space_group": "R-3m", "property": "spin–orbit splittings at the band edges", "method": {"name": "r²SCAN with spin–orbit coupling", "program": "dft", "known_error": "In our tests on 11 semiconductors with no atom heavier than tellurium, r²SCAN's split-off energies were typically 5% under the measured ones (in Carrier and Wei, arXiv:cond-mat/0403409), while its gaps are usually too narrow, and its spin splittings have had only one test against measurement (Sakano et al., arXiv:1205.3005)."}, "notes": ["The bands, and so the gap, were made self-consistent with spin–orbit coupling, with no atom moved.", "The remaining notes are on the crystal's structure and ground state.", "r²SCAN+rVV10 puts Cu's and Ag's filled d levels too high, so such a compound's gap is typically 0.6 to 1.1 eV too narrow, and can close.", "With spin–orbit coupling a gap in r²SCAN+rVV10 is usually too narrow, so it needn't be nearer the real one than the gap without."], "values": {"r²SCAN_gap_without_the_coupling_eV": 0.37, "r²SCAN_gap_with_the_coupling_eV": 0.0}, "structure": {"cell": {"a": 3.979, "c": 23.842}, "sites": [["Ag", "3a", 0, 0, 0], ["Ir", "3b", 0, 0, 0.5], ["Te", "6c", 0, 0, 0.1111]], "relaxed_in": "r²SCAN+rVV10", "starting_structure": "a calculated one from the Alexandria database"}, "ground_state": {"method": "r²SCAN+rVV10", "program": "dft", "energy_above_hull_meV_per_atom": 154, "magnetic_order": "none"}, "notes_on_the_results": {"notes": ["With the coupling any gap is under 0.05 eV in this functional, so there are no band edges to tell of.", "HSE06 with the coupling keeps a gap, of 0.33 eV."]}, "run_times": {"this_property": ["r²SCAN single point, 2 runs (4 atoms): 7 s (100 k-points) and 11 s (432 k-points) on 4 vCPUs (Intel Xeon).", "r²SCAN single point with band energies, 4 runs (4 atoms, 256 k-points): from 10 s (bands at 19 k-points) to 19 s (bands at 152 k-points) on 4 vCPUs (Intel Xeon), summing to 53 s.", "r²SCAN+SOC single point with band energies (4 atoms, 196 k-points, with a search for the band edges over many further k-points): 5 s on 16 vCPUs (AMD EPYC).", "Together these used 6.1 vCPU-minutes."]}}